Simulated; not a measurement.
{"formula": "ScMnSi", "space_group": "P-62m", "property": "magnetic moments under pressure", "method": {"name": "r²SCAN, from cells of slightly less and more volume with the shape and atoms relaxed, at 0 K", "program": "dft", "known_error": "In our tests of r²SCAN on three strongly magnetic metals, the net moment's fall with pressure was within 12% of the measured one in two of them, but three times too small in YFe₂, and in 29 crystals whose d ln m/d ln V was 1 or more, another meta-GGA found no magnetic order in half, and typically differed by a factor of two in the rest."}, "notes": ["r²SCAN can give V, Cr or Mn moments that are too large, or that the real metal lacks, and may then make it far too soft. In one test, on ten metals in which a third or more of the atoms were of those elements and had at least 1 μB, three bulk moduli were 24 to 43% below the measured ones, and the rest within 18%.", "The remaining notes are on the crystal's structure and ground state.", "A real form can lie above another if it is made at high pressure or temperature. DFT can also misrank two forms, as r²SCAN puts rutile above anatase, and hcp Co above bcc.", "r²SCAN can give a metal moments that are too large, or that the real one lacks, and can choose the wrong order.", "r²SCAN's large moments on Mn made several metals' volumes over 5% too large in our tests."], "caution": "The crystal's structure or ground state is in some doubt; see the notes after the results.", "values": {"log_moment_slope_with_log_volume": 0.89, "hydrostatic_bulk_modulus_GPa": 96.7}, "structure": {"cell": {"a": 6.592, "c": 3.936}, "sites": [["Sc", "3f", 0.4218, 0, 0], ["Mn", "3g", 0.7608, 0, 0.5], ["Si", "1a", 0, 0, 0], ["Si", "2d", "1/3", "2/3", 0.5]], "relaxed_in": "r²SCAN", "starting_structure": "a calculated one from the Materials Project"}, "ground_state": {"method": "r²SCAN", "program": "dft", "energy_above_hull_meV_per_atom": 8, "magnetic_order": "antiferromagnetic"}, "notes_on_the_results": {"notes": ["With 2% less and more volume (steps of 0.02 in ln V), and the shape and atoms relaxed, in the same magnetic order, the pressure changes by +2.01 and −1.86 GPa, which is a bulk modulus of 96.7 GPa. Each 1% of volume changes a by 0.36%, as a mean over directions in its plane, and c by 0.27%.", "The integral of the spin density's size, which is 1.35 μB per atom, changes by −1.83% when squeezed and by +1.74% when stretched, so d ln m/d ln V is 0.89.", "The remaining notes are on the crystal's structure and ground state.", "The crystal lies 8 meV per atom above another structure of this formula, one built by analogy with a form of ScFeSi, in space group Pnma.", "A non-collinear magnetic order, of which none was calculated, is likely to be lower.", "In its magnetic order, a distortion strains the crystal by up to 0.3% and shifts atoms by up to 0.02 Å, which is averaged out in the structure that is given."]}, "run_times": {"this_property": ["r²SCAN relaxation in a fixed cell, 7 runs (18 atoms, 324 k-points, spin-polarised): from 1.8 min (3 steps) to 6.0 min (5 steps) on 16 vCPUs, summing to 25 min."]}}